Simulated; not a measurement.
{"formula": "C18H14CuN8", "space_group": "P-1", "property": "surface energy and band edges", "of": {"face": "(1 1 -3)", "termination": "2 H (out of CN2H4), with C (out of C4H2) at 0.41 Å, H (out of CNH) at 0.64 Å, 2 C (out of C4H2) at 1.44 Å, 2 H (out of CN2H4) at 1.76 Å, C at 1.99 Å, C at 2.11 Å, CN2H2 (out of CN2H4) at 3.11 Å, N at 3.28 Å, C2H2 (out of C4H2) at 3.49 Å, CNH at 3.66 Å, C at 3.81 Å, Cu at 3.98 Å, C at 4.15 Å, CN (out of CNH) at 4.32 Å, C3H2 (out of C4H2) at 4.48 Å, N at 4.68 Å, CN2H2 (out of CN2H4) at 4.83 Å and C at 5.06 Å beneath it as cut"}, "method": {"name": "r²SCAN+rVV10 on a slab", "program": "dft"}, "notes": ["The cut isn't flat, but goes round some atoms.", "The cut breaks 1.4 Cu–N (2.45 Å) bonds per nm², for the two new faces together.", "The slab is bare and stoichiometric. A learned potential (PET-OMat) chose its cut and starting positions, from which r²SCAN+rVV10 relaxed it, with its middle held.", "The remaining notes are on the crystal's structure and ground state.", "Without a U, the gap in r²SCAN+rVV10 of a compound with moments on an open d shell can be several times too narrow.", "r²SCAN+rVV10 can choose the wrong magnetic order, or give one to a crystal that really has none."], "caution": "Some of these results are doubtful; see the notes after them.", "structure": {"cell": {"a": 6.805, "b": 7.316, "c": 9.614, "alpha": 106.85, "beta": 105.08, "gamma": 95.49}, "sites": [["Cu", "1a", 0, 0, 0], ["C", "2i", 0.1962, 0.6362, 0.8927], ["C", "2i", 0.2005, 0.1882, 0.3321], ["C", "2i", 0.2349, 0.3255, 0.8718], ["C", "2i", 0.2729, 0.726, 0.3841], ["C", "2i", 0.2785, 0.6219, 0.2465], ["C", "2i", 0.3543, 0.2497, 0.4703], ["C", "2i", 0.4268, 0.074, 0.2021], ["C", "2i", 0.411, 0.8693, 0.6642], ["C", "2i", 0.4437, 0.7793, 0.5249], ["N", "2i", 0.1303, 0.7779, 0.9298], ["N", "2i", 0.206, 0.1734, 0.8873], ["N", "2i", 0.2343, 0.1007, 0.1992], ["N", "2i", 0.277, 0.4873, 0.8454], ["H", "2i", 0.0433, 0.2084, 0.3247], ["H", "2i", 0.1318, 0.7786, 0.3957], ["H", "2i", 0.1455, 0.5932, 0.1476], ["H", "2i", 0.3159, 0.3185, 0.5734], ["H", "2i", 0.2607, 0.9011, 0.6703], ["H", "2i", 0.45, 0.0019, 0.0941], ["H", "2i", 0.4128, 0.5624, 0.227]], "relaxed_in": "r²SCAN+rVV10", "starting_structure": "a measured one from the Crystallography Open Database", "slab": {"atoms": 164, "thickness_A": 12.3, "surface_cell": {"a": 10.46, "b": 14.26, "gamma": 108.5}}}, "values": {"surface_energy_J_per_m2": null, "ionisation_energy_eV": null, "electron_affinity_eV": null}, "ground_state": {"method": "r²SCAN+rVV10", "program": "dft", "energy_above_hull_meV_per_atom": 297, "magnetic_order": "ferromagnetic", "kind_of_order_is_decided_in_this_method": false}, "notes_on_the_results": {"notes": ["More than 3.5 Å below the face, neighbouring atoms move 0.5 Å against each other as the slab relaxes, so it may no longer be a piece of this crystal. So its figures are unreliable, and none is given as a value.", "The remaining notes are on the crystal's structure and ground state.", "Its volume ends 8% smaller and its cell's a ends 6% shorter than in the measured structure from which it began. The calculation leaves out thermal and zero-point expansion.", "The magnetic order is undecided, since the lowest states are too close to rank with confidence."], "on_the_method": {"known_error": "None applies, since it gives no value."}}, "run_times": {"this_property": ["The learned potential PET-OMat, first guess at the structure, which DFT may not use (41 atoms): 19 s on 4 vCPUs (Intel Xeon).", "The learned potential PET-OMat, screening and relaxations of candidate slabs, 6 runs: from 8 s (at most 96 atoms) to 17 min (at most 200 atoms, 7 faces) on 16 vCPUs (AMD EPYC), summing to 54 min.", "r²SCAN+rVV10 relaxation in a fixed cell, 5 runs (spin-polarised, cell with vacuum): from 1.9 min (82 atoms, 6 k-points, 17 steps) to 6.4 min (164 atoms, 4 k-points, 17 steps) on 16 vCPUs (AMD EPYC), summing to 18 min.", "r²SCAN+rVV10 single point, 9 runs (spin-polarised): from 15 s (41 atoms, 36 k-points) to 82 s (164 atoms, 4 k-points, cell with vacuum) on 16 vCPUs (AMD EPYC), summing to 5.5 min.", "r²SCAN+rVV10 single point with band energies, 3 runs (spin-polarised): from 9 s (41 atoms, 18 k-points, bands at 1 k-point) to 2.4 min (123 atoms, 9 k-points, bands at 17 k-points, cell with vacuum) on 16 vCPUs (AMD EPYC), summing to 4.2 min.", "HSE06 single point with band energies (41 atoms, 18 k-points, bands at 1 k-point, spin-polarised): 37 s on 16 vCPUs (AMD EPYC).", "HSE06 single point (82 atoms, 4 k-points, spin-polarised, cell with vacuum): 74 s on 16 vCPUs (AMD EPYC).", "Together these used 22 vCPU-hours.", "These runs were for 3 cuts of its faces together."]}}